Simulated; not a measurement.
{"formula": "Sr3YFeO6", "space_group": "R-3c", "property": "effective masses", "method": {"name": "r²SCAN+U without spin–orbit coupling or phonons, as the bare bands' conductivity masses, averaged over each edge's carriers at 300 K", "program": "The DFT code and BoltzTraP2 26.3.1"}, "notes": ["A carrier's mass is the harmonic mean over directions.", "The distance to the next band is the least at one k-point, among the states within 0.1 eV of the edge.", "The moments are held in their order, which a real crystal may have lost at 300 K. Another order, even of nearly the same energy, can halve or double a heavy mass.", "Values are capped at 50 mₑ. A heavier mass is only rough, and the interpolation's noise can make it far too light.", "These masses can depend strongly on the U, and with the same U two codes differed by a quarter in one of our tests. Real carriers in such a crystal may hop as small polarons, which are left out.", "The remaining notes are on the crystal's structure and ground state.", "In our tests on oxides, the gap in r²SCAN with a U missed measured ones by 0.5 eV on average, and was about as often too wide as too narrow.", "r²SCAN+U can choose the wrong magnetic order, or give one to a crystal that really has none."], "caution": "Some of these results are doubtful; see the notes after them.", "structure": {"cell": {"a": 9.804, "c": 11.37}, "sites": [["Sr", "18e", 0.3664, 0, 0.25], ["Fe", "6b", 0, 0, 0], ["Y", "6a", 0, 0, 0.25], ["O", "36f", 0.021, 0.176, 0.3889]], "relaxed_in": "r²SCAN+U (U = 2.5 eV on Fe)", "starting_structure": "a guess, made by putting other elements into a known structure and scaling its cell"}, "values": {"electron_mass_mₑ": "over 50", "electron_masses_by_direction_mₑ": {"in the ab plane": "over 50", "along c": "over 50"}, "electron_density_of_states_mass_mₑ": 20, "effective_density_of_conduction_states_at_300_K_per_cm3": 2.2e+21, "distance_to_the_next_conduction_band_of_its_spin_eV": 0.22, "hole_mass_mₑ": 25, "hole_masses_by_direction_mₑ": {"in the ab plane": 41, "along c": 14}, "hole_density_of_states_mass_mₑ": 17, "effective_density_of_valence_states_at_300_K_per_cm3": 1.7e+21, "distance_to_the_next_valence_band_of_its_spin_eV": 0.0}, "ground_state": {"method": "r²SCAN+U", "program": "dft", "energy_above_hull_meV_per_atom": 27, "magnetic_order": "antiferromagnetic"}, "notes_on_the_results": {"notes": ["Electrons: 110 mₑ in the ab plane and 67 along c, with a harmonic mean of 90. Their density-of-states mass, with all bands and valleys, is 19.6 mₑ. At the edge's own wavevector, the next band of its spin lies 0.23 eV higher. Among the states within 0.1 eV of the edge, that vertical distance falls to about 0.22 eV.", "The magnetic cell is twice as large as the crystal's primitive cell. That folds the bands, so the next band can be the same one, brought from another wavevector.", "A check of the slopes at some points suggests that the interpolation makes the holes about 12% too heavy."], "on_the_method": {"known_error": "We have no test on magnets or on bands as narrow as its electrons' and holes', whose masses depend strongly on the functional and the U, and whose real carriers often hop as small polarons."}}, "run_times": {"this_property": ["r²SCAN+U single point with band energies, 7 runs (44 atoms, 4×4×4 k-mesh, spin-polarised): from 57 s (bands at 2 k-points) to 7.1 min (bands at 160 k-points) on 16 vCPUs (AMD EPYC), summing to 30 min.", "BoltzTraP2, band interpolation and Boltzmann transport (44 atoms, 20 bands, 19 irreducible k-points): 5 s on 4 vCPUs (AMD EPYC).", "Together these used 8.0 vCPU-hours."]}}